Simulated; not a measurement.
{"material": "amorphous SiO₂/largely crystalline HfO₂ with an oxide layer of B, at 10.9×10¹⁴ cations/cm²", "family": "thinner and thicker dipole layers between amorphous silica and largely crystalline hafnia", "design": {"dopant": "B", "codopant": null, "share": 50, "cations": 12}, "added_cations_1e14_per_cm2": {"B": 10.88}, "method": "Learned potentials made this structure. NEP89 quenched the two films, and PET-MAD relaxed them, and then, with every mass set to 25 u, melted the middle of the stack at 5000 K, held it at 3200 K for 4.5 ps, cooled it to 1400 K in 9 ps and then to 100 K, and relaxed it. r²SCAN at 500 eV (PAW, Γ point, dipole correction) then relaxed it for up to 12 steps, towards 0.12 eV/Å. Atoms tagged 0 stayed where the potentials put them, and those tagged 2 moved as one body. The undoped stacks' and crystalline oxides' values were calculated beforehand in the DFT code, with the same PAW files. A threshold shift is the vacuum step of a blank, which is the same stack with a layer of HfO₂, less this stack's. The blank's layer has as many cations as this one. What HSE06 adds to the blank is taken from a blank with eight. No cell was tested for whether bonds still join the silica to the hafnia.", "check_against_measurements": "At this dose the method failed its check. With La, Al and Y, mean shifts from the blank were 0.37 V off, where predicting no shift gives 0.29, though the three came out in the measured order. From the stack with no layer, which wasn't the check's zero, they were 0.20 V off. The measured values were interpolated or scaled from other doses, and the other elements and quantities are unchecked at this one. No measured shift was compared for B.", "limits": "There is no silicon channel, gate metal or fixed charge, and the layer was put at the interface by hand. The potentials have no explicit long-range electrostatics. PET-MAD's energies favour large dipoles more than r²SCAN's do, so it probably exaggerates differences between layers. The slab's free faces can set its gap. The melt's height is fixed by an assumed volume for each oxide, which the added thickness mostly repeats.", "note": "This is one small glass. Its step scatters from glass to glass by 0.6 to 1.2 V, depending on the layer, so only the mean of many is a prediction. A state's shares are as the DFT code divides it among the atoms, and another division would give other shares.", "zero_of_the_shifts": "The blank only adds HfO₂ to HfO₂, which should shift nothing, yet its vacuum step lies 0.41 ± 0.05 V from that of the stack with no layer, for an unknown cause. So the zero of these shifts is unsure by about that much, and those from the blank were mostly more negative than the measured ones. This layer's mean shift is negative from the blank and positive from the stack with no layer, so the calculation doesn't show which way it moves a threshold.", "threshold_shift_of_all_cells_V": {"mean": -0.184, "standard_error": 0.105, "cells": 127, "mean_from_the_stack_with_no_layer": 0.22}, "r2SCAN": {"vacuum_step_hafnia_less_silica_eV": -1.92, "slab_gap_eV": 3.962, "highest_filled_state_shares": {"O": 0.94, "Si": 0.0, "Hf": 0.03, "B": 0.02}, "lowest_empty_state_shares": {"O": 0.39, "Si": 0.0, "Hf": 0.61, "B": 0.0}, "threshold_shift_V": 0.264, "largest_force_left_eV_per_angstrom": 0.089, "dopants": {"B": {"effective_coordination_number": 2.96, "oxygen_bond_angstrom": 1.366, "share_of_its_oxygens_on_Si": 0.25, "share_of_its_oxygens_on_Hf": 0.5}}, "Si_O_Si_bridges": 44, "oxygens_on_one_Si": 8, "O_O_bonds": 0}, "structure_from_the_learned_potentials": {"cell_angstrom": [10.5, 10.5, 30.0], "elements": "O Si O O Si O O O O O O O Si Si O O Si Si O O Si O O O O O O Si Si O Si Si O Si Si Si O Si O O O Si Si O O O O O Si Si O O Si Si O O O O O O Si O O O O Si O O O O Si O O O O Hf O O Hf O O O O O O O Hf O O O O O O Hf O O O O Hf O O O Hf Hf O O Hf Hf O O O O O O O O Hf O Hf O Hf Hf O Hf O Hf O Hf O Hf Hf O Hf O O Hf O Hf Hf O O Hf O Hf O B O B O B B B O B B O O O B O O B B O O O B B O O O O O O", "tags": "111010100010011100000100100111111011000101011111000100100001010010110010122222112211112221212122112212111122211111121222122221212111212122211211111111111111111111111111111111", "positions_angstrom": [[0.444, 4.092, 12.571], [9.538, 7.964, 11.724], [10.395, 2.04, 11.024], [10.174, 3.996, 5.481], [6.245, 2.449, 11.9], [6.128, 1.006, 5.959], [5.782, 1.632, 10.54], [4.032, 7.667, 8.582], [0.287, 7.834, 7.796], [8.171, 8.088, 8.146], [6.098, 1.718, 13.344], [9.475, 1.37, 5.872], [5.433, 10.312, 6.853], [2.872, 5.083, 9.573], [9.824, 8.41, 10.161], [8.603, 0.35, 12.103], [9.619, 8.668, 8.546], [2.504, 10.096, 7.114], [2.319, 4.42, 5.859], [2.261, 8.677, 6.312], [0.765, 8.012, 6.252], [6.851, 6.918, 10.149], [1.303, 0.606, 6.742], [10.314, 9.224, 5.641], [7.965, 8.078, 12.123], [5.412, 8.695, 6.535], [7.575, 3.194, 5.782], [10.168, 5.345, 13.264], [3.996, 8.907, 12.041], [4.115, 5.445, 10.568], [6.567, 7.511, 11.595], [8.809, 1.596, 11.091], [10.036, 4.348, 10.118], [4.936, 7.294, 7.278], [4.75, 5.242, 12.05], [0.554, 3.552, 11.052], [6.409, 2.52, 8.085], [6.594, 1.3, 9.146], [6.242, 6.45, 7.725], [1.999, 3.914, 10.372], [8.523, 5.543, 8.704], [9.311, 10.177, 13.402], [10.264, 0.127, 6.526], [8.147, 1.163, 9.657], [8.809, 4.869, 14.026], [2.896, 8.543, 10.915], [5.954, 6.269, 12.411], [3.731, 7.948, 13.305], [9.132, 2.937, 6.189], [0.816, 5.0, 6.113], [6.099, 10.469, 8.336], [2.087, 6.569, 9.422], [6.217, 2.586, 6.46], [9.75, 4.507, 8.578], [9.964, 6.44, 12.071], [9.269, 3.171, 7.793], [0.504, 5.069, 7.711], [4.152, 6.164, 6.401], [0.719, 6.55, 5.549], [5.497, 8.704, 11.489], [3.755, 4.588, 6.632], [0.566, 5.984, 14.416], [2.544, 9.824, 8.707], [3.454, 4.271, 8.196], [10.25, 8.986, 12.759], [7.463, 6.754, 8.718], [5.323, 3.755, 12.079], [7.832, 2.784, 11.662], [3.888, 0.28, 6.712], [4.923, 3.544, 6.133], [2.741, 8.162, 9.368], [9.679, 10.195, 7.988], [9.146, 4.339, 20.908], [2.847, 2.496, 22.499], [0.122, 2.488, 22.694], [4.252, 7.738, 22.989], [2.88, 0.739, 24.45], [8.131, 0.74, 24.451], [8.517, 2.566, 20.286], [3.767, 1.822, 13.854], [0.115, 5.985, 22.698], [8.125, 4.239, 24.465], [4.668, 4.475, 17.24], [0.179, 2.314, 19.68], [8.034, 7.479, 16.934], [2.665, 6.806, 15.003], [9.498, 4.235, 22.99], [2.875, 4.237, 24.46], [0.441, 0.733, 24.509], [3.954, 7.676, 20.889], [2.839, 5.982, 22.502], [1.501, 1.795, 15.198], [8.089, 5.982, 22.504], [6.3, 7.819, 17.899], [8.098, 2.498, 22.504], [0.122, 9.483, 22.69], [3.308, 2.379, 19.147], [4.196, 9.258, 18.552], [1.589, 2.487, 24.082], [8.128, 7.736, 24.455], [6.831, 3.686, 19.974], [5.687, 7.742, 24.519], [8.117, 6.066, 20.237], [7.787, 9.798, 20.402], [8.513, 2.9, 18.037], [4.096, 4.11, 20.885], [4.251, 4.239, 22.989], [6.84, 2.491, 24.086], [5.368, 9.487, 22.698], [6.703, 9.616, 17.166], [9.423, 7.788, 20.868], [1.25, 7.397, 20.15], [9.78, 6.319, 19.178], [2.025, 3.144, 16.983], [6.94, 8.029, 19.904], [0.437, 7.736, 24.514], [6.648, 4.064, 17.7], [5.691, 0.739, 24.512], [9.503, 7.734, 22.986], [5.684, 4.239, 24.518], [3.287, 9.493, 20.337], [4.257, 0.741, 22.986], [2.876, 7.736, 24.457], [6.835, 5.988, 24.09], [5.372, 2.492, 22.696], [5.18, 2.421, 20.135], [5.365, 5.99, 22.703], [2.77, 6.014, 20.332], [2.846, 9.486, 22.501], [1.962, 2.797, 20.515], [8.536, 9.264, 16.569], [3.5, 0.452, 16.992], [1.588, 9.483, 24.082], [9.558, 3.635, 15.93], [8.098, 9.486, 22.502], [0.055, 0.466, 18.85], [0.434, 4.234, 24.516], [9.508, 0.735, 22.984], [6.838, 9.488, 24.084], [1.607, 10.317, 19.772], [0.662, 7.816, 15.86], [1.584, 5.983, 24.086], [3.288, 5.941, 18.464], [3.923, 2.387, 17.052], [4.901, 6.813, 16.95], [5.09, 1.967, 14.258], [10.476, 1.898, 17.11], [0.997, 1.111, 14.149], [5.267, 2.358, 15.524], [8.55, 4.375, 15.28], [1.315, 6.869, 15.101], [1.175, 8.814, 16.658], [7.382, 4.492, 15.926], [3.417, 9.71, 17.483], [10.419, 7.179, 20.016], [2.472, 8.817, 17.024], [6.866, 1.058, 20.361], [8.42, 9.636, 14.62], [9.461, 2.867, 17.045], [9.377, 0.627, 20.84], [3.645, 5.542, 13.222], [4.23, 5.776, 17.507], [3.194, 0.815, 13.171], [4.227, 0.678, 20.91], [3.948, 10.447, 12.459], [1.425, 4.586, 20.537], [3.367, 6.74, 13.83], [1.172, 2.335, 16.384], [10.18, 0.862, 14.094], [0.24, 9.724, 17.098], [5.644, 2.317, 18.187], [1.834, 0.644, 13.183], [6.914, 5.815, 18.642], [8.824, 9.964, 18.678]]}, "structure_after_r2SCAN": {"cell_angstrom": [10.5, 10.5, 30.0], "elements": "O Si O O Si O O O O O O O Si Si O O Si Si O O Si O O O O O O Si Si O Si Si O Si Si Si O Si O O O Si Si O O O O O Si Si O O Si Si O O O O O O Si O O O O Si O O O O Si O O O O Hf O O Hf O O O O O O O Hf O O O O O O Hf O O O O Hf O O O Hf Hf O O Hf Hf O O O O O O O O Hf O Hf O Hf Hf O Hf O Hf O Hf O Hf Hf O Hf O O Hf O Hf Hf O O Hf O Hf O B O B O B B B O B B O O O B O O B B O O O B B O O O O O O", "tags": "111010100010011100000100100111111011000101011111000100100001010010110010122222112211112221212122112212111122211111121222122221212111212122211211111111111111111111111111111111", "positions_angstrom": [[0.529, 4.17, 12.547], [9.6, 8.044, 11.708], [10.432, 2.08, 11.002], [10.174, 3.996, 5.481], [6.31, 2.475, 11.84], [6.128, 1.006, 5.959], [5.792, 1.623, 10.532], [4.032, 7.667, 8.582], [0.287, 7.834, 7.796], [8.171, 8.088, 8.146], [6.188, 1.739, 13.279], [9.475, 1.37, 5.872], [5.433, 10.312, 6.853], [2.895, 5.108, 9.568], [9.848, 8.488, 10.153], [8.651, 0.412, 12.081], [9.619, 8.668, 8.546], [2.504, 10.096, 7.114], [2.319, 4.42, 5.859], [2.261, 8.677, 6.312], [0.765, 8.012, 6.252], [6.872, 6.952, 10.153], [1.303, 0.606, 6.742], [10.314, 9.224, 5.641], [8.031, 8.084, 12.135], [5.412, 8.695, 6.535], [7.575, 3.194, 5.782], [10.322, 5.483, 13.196], [4.016, 8.882, 12.067], [4.14, 5.486, 10.564], [6.622, 7.529, 11.61], [8.85, 1.632, 11.037], [10.062, 4.372, 10.116], [4.936, 7.294, 7.278], [4.81, 5.254, 12.023], [0.598, 3.587, 11.036], [6.409, 2.52, 8.085], [6.594, 1.3, 9.146], [6.242, 6.45, 7.725], [2.038, 3.93, 10.358], [8.523, 5.543, 8.704], [9.412, 10.286, 13.365], [10.264, 0.127, 6.526], [8.158, 1.167, 9.632], [8.939, 5.068, 13.946], [2.933, 8.565, 10.915], [6.009, 6.278, 12.412], [3.724, 7.889, 13.299], [9.132, 2.937, 6.189], [0.816, 5.0, 6.113], [6.099, 10.469, 8.336], [2.097, 6.586, 9.431], [6.217, 2.586, 6.46], [9.75, 4.507, 8.578], [10.12, 6.542, 11.985], [9.269, 3.171, 7.793], [0.504, 5.069, 7.711], [4.152, 6.164, 6.401], [0.719, 6.55, 5.549], [5.529, 8.702, 11.538], [3.755, 4.588, 6.632], [0.702, 6.183, 14.33], [2.544, 9.824, 8.707], [3.454, 4.271, 8.196], [10.322, 9.083, 12.724], [7.463, 6.754, 8.718], [5.403, 3.782, 12.004], [7.882, 2.835, 11.581], [3.888, 0.28, 6.712], [4.923, 3.544, 6.133], [2.752, 8.18, 9.371], [9.679, 10.195, 7.988], [9.51, 4.65, 20.789], [3.272, 2.819, 22.394], [0.546, 2.81, 22.589], [4.676, 8.06, 22.884], [3.304, 1.062, 24.345], [8.556, 1.062, 24.345], [8.864, 2.869, 20.182], [3.841, 1.971, 13.627], [0.54, 6.307, 22.593], [8.55, 4.561, 24.36], [4.966, 4.724, 17.159], [0.501, 2.649, 19.536], [8.367, 7.734, 16.937], [2.837, 6.71, 15.083], [9.923, 4.557, 22.884], [3.3, 4.559, 24.354], [0.865, 1.056, 24.404], [4.394, 7.974, 20.783], [3.264, 6.305, 22.397], [1.574, 2.207, 14.907], [8.513, 6.305, 22.399], [6.634, 8.071, 17.892], [8.523, 2.821, 22.398], [0.547, 9.805, 22.585], [3.588, 2.733, 19.107], [4.437, 9.506, 18.433], [2.014, 2.81, 23.976], [8.553, 8.058, 24.35], [7.157, 3.911, 19.88], [6.112, 8.065, 24.414], [8.6, 6.424, 20.134], [8.174, 10.121, 20.315], [8.815, 3.172, 17.957], [4.537, 4.487, 20.782], [4.676, 4.561, 22.884], [7.265, 2.813, 23.981], [5.793, 9.81, 22.592], [7.04, 9.873, 17.221], [9.901, 8.137, 20.769], [1.746, 7.778, 20.082], [10.284, 6.674, 19.088], [2.284, 3.396, 16.779], [7.378, 8.314, 19.87], [0.862, 8.058, 24.409], [6.942, 4.339, 17.686], [6.116, 1.061, 24.406], [9.928, 8.056, 22.881], [6.109, 4.561, 24.413], [3.59, 9.758, 20.239], [4.682, 1.063, 22.88], [3.301, 8.058, 24.351], [7.26, 6.31, 23.984], [5.797, 2.814, 22.591], [5.505, 2.694, 20.045], [5.789, 6.313, 22.598], [3.233, 6.284, 20.239], [3.27, 9.809, 22.396], [2.228, 3.095, 20.455], [8.851, 9.51, 16.547], [3.621, 0.756, 17.003], [2.013, 9.806, 23.976], [9.8, 3.914, 15.84], [8.522, 9.808, 22.397], [0.421, 0.782, 18.707], [0.859, 4.557, 24.41], [9.933, 1.058, 22.879], [7.263, 9.81, 23.978], [1.948, 10.679, 19.686], [0.912, 7.984, 15.808], [2.009, 6.305, 23.98], [3.61, 6.233, 18.341], [4.16, 2.677, 16.996], [5.293, 7.054, 16.873], [5.137, 2.059, 14.112], [10.752, 2.163, 16.966], [1.061, 1.365, 13.973], [5.29, 2.489, 15.37], [8.741, 4.586, 15.204], [1.497, 6.958, 15.095], [1.478, 9.008, 16.538], [7.584, 4.668, 15.87], [3.647, 9.969, 17.378], [10.916, 7.541, 19.929], [2.799, 9.043, 16.804], [7.222, 1.346, 20.294], [8.561, 9.751, 14.609], [9.735, 3.131, 16.946], [9.766, 0.945, 20.743], [3.735, 5.488, 13.234], [4.558, 6.041, 17.39], [3.237, 0.916, 13.049], [4.581, 0.94, 20.797], [3.962, 10.397, 12.549], [1.82, 4.912, 20.5], [3.463, 6.672, 13.856], [1.398, 2.633, 16.16], [10.27, 0.993, 14.044], [0.58, 9.946, 17.002], [5.932, 2.579, 18.096], [1.867, 0.847, 13.006], [7.31, 6.08, 18.634], [9.2, 10.296, 18.59]]}, "run_times": ["melt and quench of 2 cells with the learned potential PET-MAD, 64 runs (174 atoms): 2,327 to 4,877 s each on 4 vCPUs (AMD EPYC, Intel Xeon).", "r²SCAN relaxation, 128 runs (174 atoms): 106 to 581 s each on 16 vCPUs (AMD EPYC, Intel Xeon).", "HSE06 single point, 4 runs (174 atoms): 406 to 969 s each on 16 vCPUs (AMD EPYC, Intel Xeon)."]}